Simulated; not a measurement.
{"formula": "Cs3Sb2Cl9", "space_group": "P-3m1", "property": "relaxed structure and ground state", "method": {"name": "B3LYP", "program": "dft", "in_general": "The crystal is relaxed with density functional theory in a plane-wave PAW code, using B3LYP, a hybrid functional that was fitted to molecules, with a fifth of exact exchange, with spin. DFT starts from a learned potential's guess (PET-MAD or PET-OMat) where that lies near the starting structure, and from the starting structure too where the guess goes far. A few collinear magnetic orders are tried wherever a moment survives, and the relaxation keeps the starting symmetry unless such an order lowers it. All this is at 0 K, for perfectly ordered crystals, without zero-point energy, spin–orbit coupling, a Hubbard U or long-range dispersion forces. Here r²SCAN relaxes each crystal first and searches its magnetic orders. B3LYP then relaxes it again on a coarser k-mesh, and its energy is corrected to the usual mesh by the change that r²SCAN shows between the two. In HSE06, where we tested it, that leaves an error of about 2 meV per atom in an insulator, and up to 20 in a metal. Where both functionals give a crystal no moments and a gap of over 0.15 eV, and r²SCAN shows that the coarser mesh displaces its structure, that is corrected in the same way."}, "structure": {"cell": {"a": 7.984, "c": 9.588}, "sites": [["Cs", "1a", 0, 0, 0], ["Cs", "2d", "1/3", "2/3", 0.3263], ["Sb", "2d", "1/3", "2/3", 0.8169], ["Cl", "3e", 0.5, 0, 0], ["Cl", "6i", 0.1822, 0.8178, 0.6702]], "relaxed_in": "B3LYP", "starting_structure": "a measured one from the Crystallography Open Database", "before_relaxation": {"space_group": "P321", "cell": {"a": 7.633, "c": 9.345}, "sites": [["Cs", "1a", 0, 0, 0], ["Cs", "2d", "1/3", "2/3", 0.3241], ["Sb", "2d", "1/3", "2/3", 0.8139], ["Cl", "3e", 0.4706, 0, 0], ["Cl", "6g", 0.1517, 0.7947, 0.6781]]}}, "values": {"volume_Å3_per_atom": 37.81, "density_g_per_cm3": 3.02, "band_gap_eV": 3.68, "least_direct_gap_eV": 3.81, "magnetic_order": "none"}, "measured": ["Measured at an unlisted temperature, in space group P321: a = 7.633 Å and c = 9.345 Å (Zeitschrift für Kristallographie 134, 142, 1971; COD 8104220). The relaxed volume is 12.2% larger. The relaxed crystal is more symmetric than the measured one: its cell's shape differs by strains of up to 1.3%, and its atoms are displaced by up to 0.22 Å."], "notes_on_the_results": {"notes": ["Relaxed Cs₃Sb₂Cl₉: space group P-3m1, 14 atoms in the primitive cell, 37.81 Å³ per atom, 3.02 g/cm³", "The crystal began in space group P321 with 14 atoms in the primitive cell, and ended within 0.03 Å of this higher symmetry.", "Neighbours: Cs1 has 12 Cl (6 at 3.99 and 6 at 4.04 Å) [CsCl₁₂ cuboctahedron]. Cs2 has 12 Cl (3 at 3.89, 3 at 3.90 and 6 at 4.00 Å) [CsCl₁₂ cuboctahedron]. Sb has 6 Cl (3 at 2.52 and 3 at 2.90 Å). Cl1 has 2 Sb at 2.90 Å (180° apart) and 4 Cs (2 at 3.89 and 2 at 3.99 Å). Cl2 has 1 Sb at 2.52 Å and 4 Cs (1 at 3.90, 2 at 4.00 and 1 at 4.04 Å).", "DFT ends in this structure both from the starting structure and from a learned potential's guess. Those two relaxations were in r²SCAN, from whose result B3LYP went on.", "Elemental Sb couldn't be calculated in B3LYP, so there is no formation energy.", "Magnetism: no moments.", "r²SCAN had relaxed the crystal to 33.85 Å³ per atom.", "The first relaxation, in r²SCAN, raised the starting structure's symmetry, so B3LYP began with the higher symmetry.", "Band gap (B3LYP): 3.68 eV, indirect, from Γ to A. The least direct gap is 3.81 eV, at Γ. On this structure r²SCAN's gap is 2.74 eV, and its least direct gap is 2.91 eV."]}, "run_times": {"this_calculation": ["r²SCAN single point, 4 runs (14 atoms): from 9 s (18 k-points) to 22 s (18 k-points, spin-polarised) on 4 vCPUs, summing to 71 s.", "r²SCAN relaxation, 2 runs (14 atoms, 18 k-points): 22 s (7 steps) and 29 s (8 steps) on 4 vCPUs (AMD EPYC).", "r²SCAN relaxation (14 atoms, 100 k-points, 2 steps): 9 s on 16 vCPUs (Intel Xeon).", "B3LYP relaxation (14 atoms, 18 k-points, 7 steps): 74 s on 16 vCPUs (AMD EPYC).", "r²SCAN single point with band energies (14 atoms, 18 k-points, bands at 44 k-points): 16 s on 16 vCPUs (AMD EPYC).", "r²SCAN single point with band energies (14 atoms, 18 k-points, bands at 15 k-points): 13 s on 4 vCPUs (AMD EPYC).", "B3LYP single point with band energies (14 atoms, 18 k-points, bands at 1 k-point): 28 s on 16 vCPUs (AMD EPYC).", "Together these used 43 vCPU-minutes."]}}